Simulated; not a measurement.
{"formula": "MnAlGe", "space_group": "P4/nmm", "property": "magnetic ground state among collinear orders", "method": {"name": "r²SCAN", "program": "dft", "known_error": "On metals of V to Ni other than oxides and halides in our tests, it told rightly whether a magnet has a net moment or is an antiferromagnet in 82 of 96, made strong magnets' net moments 14% too large on average, and gave moments to 13 of 22 that have no magnetic order."}, "notes": ["The moments are spins alone, and a site's is that within a sphere whose radius is about 0.4 of its atom's shortest bond.", "The polarisation is averaged over about 0.1 eV.", "Moments that are too large can reverse the polarisation's sign, as they do in iron.", "In our tests r²SCAN made most magnetic metals' net moments too large, a few by over half. A weak moment can be several times too large, and even a large one may not be real."], "caution": "Some of these results are doubtful; see the notes after them.", "values": {"magnetic_order": "ferromagnetic", "kind_of_order_is_decided_in_this_method": true, "net_moment_μB_per_formula_unit": 2.39, "magnetisation_T": 0.62, "site_moments_μB": {"Mn": 2.56, "Al": -0.06, "Ge": -0.09}, "spin_polarisation_at_fermi_level_percent": 45, "list_of_orders": [{"order": "parallel spins", "energy_meV_per_magnetic_atom": 0}, {"order": "spins opposed in none of the Mn–Mn pairs at 2.73 Å and half at 5.98 Å", "energy_meV_per_magnetic_atom": 13.6}, {"order": "spins opposed in none of the Mn–Mn pairs at 2.73 Å and all at 5.98 Å", "energy_meV_per_magnetic_atom": 34}, {"order": "spins opposed in 1/4 of the Mn–Mn pairs at 2.73 Å and none at 5.98 Å", "energy_meV_per_magnetic_atom": 74}, {"order": "spins opposed in all of the Mn–Mn pairs at 2.73 Å and none at 5.98 Å", "energy_meV_per_magnetic_atom": 156}]}, "measured": ["The measured magnetic order is ferromagnetic, at 2 K, by magnetometry, on a single crystal (Guin et al., Advanced Materials, 2021).", "The measured net moment is 1.7 μB per formula unit, extrapolated to 0 K, by magnetisation measurements, on a single crystal (Shibata et al., Journal of the Physical Society of Japan, 1973).", "A real order can be non-collinear, or repeat over a longer distance than any of the few arrangements that are calculated.", "A measured moment includes the orbital part, which a calculation without spin–orbit coupling leaves out.", "Measured: net moment 0.567 μB/atom (extrapolated to 0 K, by magnetisation measurements, on a single crystal).", "Measured: ordered moment 1.4 μB (powder, for Mn, neutron diffraction).", "Measured: ordered moment 1.7 μB (Cu2Sb type, for Mn, M(I) site).", "Measured: saturation magnetisation 0.369 T (tetragonal, single crystal, 298 K, magnetization curves).", "Measured: saturation magnetisation 0.36 T.", "Measured: saturation moment per atom 0.567 μB (Cu2Sb type, spontaneous moment).", "Measured: saturation moment per atom 0.567 μB (Cu2Sb type)."], "structure": {"origin_choice": 2, "cell": {"a": 3.859, "c": 5.981}, "sites": [["Mn", "2a", 0.75, 0.25, 0], ["Al", "2c", 0.25, 0.25, 0.2997], ["Ge", "2c", 0.25, 0.25, 0.7182]], "relaxed_in": "r²SCAN", "starting_structure": "a measured one from the Crystallography Open Database"}, "ground_state": {"method": "r²SCAN", "program": "dft", "energy_above_hull_meV_per_atom": 20}, "notes_on_the_results": {"notes": ["By their coarse meshes of k-points, the list's energies can be several meV off.", "This is the lowest state found from 16 collinear starts. The list's distances and energies, per Mn, are from rougher runs with fewer k-points, on the structure relaxed from parallel spins. With the two compared states relaxed and with the full k-points, the best other state of short period lies 24 meV per Mn higher. An order that turns over less often, as with two layers up and two down, lies closer to parallel spins, at +11.2 meV per Mn with the full k-points, but isn't counted as the best other state. The list leaves out further states, from +80 up."]}}